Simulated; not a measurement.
{"formula": "Y2Co2Ge3", "space_group": "Cmcm", "property": "orbital make-up of the electronic states", "method": {"name": "r²SCAN, with Löwdin's projections of the states", "program": "our DFT code", "known_error": "In our tests on 61 crystals, our DFT code and VASP agreed within 0.05 eV on a centre and 1 point on a share nine times in ten, but another choice of orbitals often changes a share by 10 to 60% of itself, and typically moves a centre by 0.1 eV, or by 0.3 for an early metal's d and 0.7 for a metal's p."}, "notes": ["Our DFT code projects the states on free atoms' orbitals, made orthogonal by Löwdin's method, and our own script averages over energy, so counts and shares are approximate.", "A shell's centre is the mean energy of the middle 80% of its filled states, over all its element's atoms, and its marks are the means around their 10% and 90% points. Its count includes its share of the bonds, so a formally empty shell has one too.", "Energies are from the Fermi level, and states are counted down to −12 eV, or −17 for Y 4d, Ge 4s and Ge 4p. A shell may have gaps between its marks, so its centre is a mean and needn't be a level. Weight in a distant band can pull a mark far out, and the centre too.", "Densities of states are of both spins, and are converged to about 5%, except beside narrow peaks and in dips. Those at the Fermi level are averaged over about 0.1 eV, so beside a steep edge they take in its tail.", "The rest of the states lies in shells that aren't named, such as most elements' outer s, or in no orbital, as between the atoms. Most metals' empty p shells aren't projected on, so their neighbours' counts and shares take in part of that weight.", "The d shell of Y is wide enough to take in part of the neighbours' states, so its weight in the filled states and at the Fermi level can be too high.", "The remaining notes are on the crystal's structure and ground state.", "r²SCAN puts the magnetic metals Cr, Fe and Co too low in energy beside many of their compounds, so one that has been made can seem unstable, most of all where that element is among its competing phases.", "r²SCAN can give a metal moments that are too large, or that the real one lacks, and can choose the wrong order."], "caution": "The crystal's structure or ground state is in some doubt; see the notes after the results.", "structure": {"cell": {"a": 4.19, "b": 17.742, "c": 6.697}, "sites": [["Y", "4c", 0, 0.0503, 0.25], ["Y", "4c", 0, 0.8422, 0.25], ["Co", "8f", 0, 0.3056, 0.5712], ["Ge", "4c", 0, 0.2247, 0.25], ["Ge", "8f", 0, 0.4335, 0.0615]], "relaxed_in": "r²SCAN", "starting_structure": "a calculated one from the Alexandria database"}, "values": {"filled_shells": {"Y 4d": {"electrons_per_atom": 2.3, "centre_eV": -2.71, "lower_mark_eV": -8.2, "upper_mark_eV": -0.5}, "Co 3d": {"electrons_per_atom": 7.8, "centre_eV": -2.26, "lower_mark_eV": -3.9, "upper_mark_eV": -0.8}, "Ge 4s": {"electrons_per_atom": 1.3, "centre_eV": -9.23, "lower_mark_eV": -11.3, "upper_mark_eV": -5.0}, "Ge 4p": {"electrons_per_atom": 3.0, "centre_eV": -3.34, "lower_mark_eV": -6.4, "upper_mark_eV": -1.2}}, "states_at_the_fermi_level_per_eV_per_atom": 0.29, "mean_states_per_eV_per_atom_in_ranges_from_the_fermi_level": {"−1.5 to 0 eV": 0.73, "−0.3 to 0 eV": 0.4, "0 to 0.3 eV": 0.28, "0 to 1.5 eV": 0.49}, "shares_at_the_fermi_level_percent": {"Co 3d": 40, "Y 4d": 35, "Ge 4p": 18, "Ge 4s": 2, "the rest": 6}, "states_at_the_fermi_level_per_eV_per_atom_of_its_element": {"Y 4d": 0.35, "Co 3d": 0.4, "Ge 4s": 0.01, "Ge 4p": 0.12}}, "ground_state": {"method": "r²SCAN", "program": "our DFT code", "energy_above_hull_meV_per_atom": 53, "magnetic_order": "antiferromagnetic"}, "notes_on_the_results": {"notes": ["Within 1.5 eV of the Fermi level the density of states, per eV and atom and averaged over about 0.1 eV, is highest (1.18) at −1.20 eV. Within 1.5 eV of the Fermi level it is lowest (0.26) at +0.05 eV.", "The remaining notes are on the crystal's structure and ground state.", "In its magnetic order, a distortion shifts atoms by up to 0.02 Å, which is averaged out in the structure that is given."]}, "run_times": {"this_property": ["Our DFT code, r²SCAN single point with density of states (28 atoms, 120 k-points, 640-point k-mesh for the density of states, spin-polarised): 5.6 min on 16 vCPUs (Intel Xeon)."]}}